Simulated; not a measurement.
{"formula": "Cs2CaPu3O12", "space_group": "P-1", "property": "refractive index and optical absorption", "method": {"name": "r²SCAN by independent particles, moved to HSE06's gap, without excitons, local fields, phonons or spin–orbit coupling", "program": "dft", "known_error": "We have no test on magnets, and in our tests on 54 other crystals with direct gaps over 1.2 eV, it missed the refractive index measured below the gap by 3% on average."}, "notes": ["Spin–orbit coupling, which is left out, splits a partly filled f shell, and may change the gap and this spectrum markedly.", "The onsets share the error of HSE06's gap. We have no test on such magnets, and in our tests on four magnetic dioxides of actinides HSE06 missed the measured gap by 0.3 eV on average.", "Coordinates of k are in the reciprocal axes of the conventional cell.", "The remaining notes are on the crystal's structure and ground state.", "A partly filled 5f shell has several states in r²SCAN, and a calculation can end in one that is up to 0.1 eV per atom above the lowest, with another gap and another ranking of the magnetic orders. An order of the 5f electrons can distort a crystal far more here than it really does: in our tests it strained a cubic one by 3.5%.", "r²SCAN puts the filled 5f levels of plutonium too high and the empty ones too low, so the real gap may be much wider than r²SCAN's, as it was by 1.5 to 2 eV in our tests of three dioxides.", "With spin–orbit coupling a gap in r²SCAN is usually too narrow, so it needn't be nearer the real one than the gap without.", "r²SCAN can choose the wrong magnetic order, or give one to a crystal that really has none."], "caution": "Some of these results are doubtful; see the notes after them.", "values": {"refractive_index_at_long_wavelengths": 2.06, "electronic_permittivity": 4.26, "refractive_index_at_589_nm": 2.21, "refractive_index_at_589_nm_by_polarisation": {"at 35° from c": 2.07, "at 56° from c": 2.19, "at 52° from b": 2.37}, "birefringence_at_long_wavelengths": 0.13, "birefringence_at_589_nm": 0.303, "abbe_number": null, "onset_of_direct_absorption_at_1_per_μm_eV": 2.51, "onset_above_band_gap_eV": 0.04, "onset_of_direct_absorption_at_10_per_μm_eV": 2.53, "direct_absorption_at_589_nm_per_μm": 0, "efficiency_of_an_ideal_solar_cell_0.5_μm_thick_by_direct_absorption_percent": 12.0}, "structure": {"cell": {"a": 7.625, "b": 7.647, "c": 7.674, "alpha": 62.49, "beta": 63.49, "gamma": 62.93}, "sites": [["Cs", "2i", 0.393, 0.37, 0.3789], ["Ca", "1a", 0, 0, 0], ["Pu", "1b", 0, 0, 0.5], ["Pu", "1c", 0, 0.5, 0], ["Pu", "1d", 0.5, 0, 0], ["O", "2i", 0.0685, 0.708, 0.6621], ["O", "2i", 0.0715, 0.6485, 0.0763], ["O", "2i", 0.0915, 0.0541, 0.6515], ["O", "2i", 0.3051, 0.3169, 0.9261], ["O", "2i", 0.3181, 0.9289, 0.2901], ["O", "2i", 0.3516, 0.9274, 0.921]], "relaxed_in": "r²SCAN", "starting_structure": "a calculated one from the Alexandria database"}, "ground_state": {"method": "r²SCAN", "program": "dft", "energy_above_hull_meV_per_atom": 22, "magnetic_order": "ferrimagnetic"}, "notes_on_the_results": {"notes": ["Every transition is moved up by 1.59 eV, which makes the least direct gap 2.51 eV, as in HSE06. The band gap in HSE06 is 2.47 eV, and without phonons nothing is absorbed between the two.", "The transition across r²SCAN's least direct gap, at the zone-boundary point k = (0.5, 0, 0.5), is weak: its Kane energy 2|p|²/m is 0.15 eV, as a mean over polarisations. No transition at that point up to 3.0 eV higher has a mean Kane energy of 1 eV. But absorption is strong just above that gap, so the transition across the least direct gap doesn't describe the edge.", "Some polarisation reaches 1 per μm at 2.51 eV, and at 3.65 eV all of them do, a spread of 1.15 eV. The first polarisation lies at 52° from b and the last at 36° from a, 89° apart.", "Up to 10 eV, the mean ε₂, smoothed by 0.1 eV, has peaks of 1.3 at 2.9 eV, 4.0 at 4.1 eV and 3.5 at 6.7 eV.", "The mean index rises by 0.2734 from 656 to 486 nm, for an Abbe number of 4.4, which doesn't count, since the crystal absorbs at or near those wavelengths.", "Sunlight (AM1.5G) offers 6.6 mA/cm² above the band gap of 2.47 eV, of which a film 500 nm thick on a mirror, with no reflection at its front, absorbs 6.0. With only the radiative loss of a perfect absorber with that gap, a film's efficiency would be 12.0%. That is as uncertain as the absorption near the edge.", "The shift exceeds the gap that it corrects, so the strength of the absorption near the edge is uncertain. Where that absorption is strong, the index is uncertain too, even at long wavelengths. In a magnet one shift for all transitions is crude, and those within an ion's own shell, which colour many such crystals, are missing. With Pu, spin–orbit coupling could lower the edge by anything from almost nothing to about 1.2 eV, and no value from this spectrum is corrected for that. If p, d or f levels of Pu form a band edge, spin–orbit coupling mixes them, which can brighten a weak or forbidden transition, though not one that parity forbids, and can shrink the spread between polarisations. r²SCAN misplaces the f levels of Pu, so the transitions from or to them are unreliable.", "The remaining notes are on the crystal's structure and ground state.", "The crystal's relaxation began in space group R-3m with 18 atoms in the primitive cell, and didn't keep that symmetry.", "The ground state's moments on plutonium are the spins alone, without the orbital moments that spin–orbit coupling brings. The real moments on plutonium, and their order, may be quite different, or they may vanish.", "Against the structure on which the magnetic orders were first compared, the lowest one's relaxation strains the crystal by up to 1.5% and shifts atoms by up to 0.20 Å."]}, "run_times": {"this_property": ["HSE06 single point with band energies, 2 runs (18 atoms, 3×3×3 k-mesh, bands at 8 k-points, spin-polarised): 11 to 13 min each on 16 vCPUs.", "PBEsol+U single point, 2 runs (18 atoms, 12 k-points, spin-polarised): 32 to 41 s each on 4 vCPUs (Intel Xeon).", "PBEsol+U search for the lowest filling of the orbitals (18 atoms, 12 k-points, spin-polarised, light settings): 84 s on 4 vCPUs (Intel Xeon).", "r²SCAN single point with independent-particle optics, 2 runs (18 atoms, 5×5×5 k-mesh, spin-polarised): 3.5 min (1 k-point for the optics, 66 empty bands) and 14 min (108 empty bands, k·p interpolation between the k-points) on 16 vCPUs.", "Together these used 11 vCPU-hours."]}}